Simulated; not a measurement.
{"formula": "SrCaSi2P4", "space_group": "I-4", "property": "Pockels effect", "method": {"name": "r²SCAN perturbation theory for χ⁽²⁾, the Raman tensors, the Born charges and the vibrations at Γ, in a clamped cell at 0 K and at low optical frequency", "program": "The DFT code, with our own scripts for combining those by Veithen, Gonze and Ghosez's formula", "known_error": "In our tests on ten bulk crystals with gaps over 1.5 eV in r²SCAN, a main entry was typically 16% from the measured one and 0.6 to 1.3 times it, but three or four times off against films of AlN and GaN, and other entries were rougher."}, "notes": ["r is in Voigt's notation, with x, y and z along a, b and c. Symmetry gives the entries that aren't listed, and all change sign in the inverted crystal.", "Each largest value is over all polarisations of the light and directions of the field. The field's sense, which isn't given, is the one that makes r positive, and its parts' signs follow that.", "A field E changes the refractive index n by −n³rE/2.", "The remaining notes are on the crystal's structure and ground state.", "The gap in r²SCAN is typically 20 to 30% too narrow, by our tests."], "structure": {"cell": {"a": 6.72, "c": 7.911}, "sites": [["Sr", "2a", 0, 0, 0], ["Ca", "2c", 0, 0.5, 0.25], ["Si", "2b", 0, 0, 0.5], ["Si", "2d", 0, 0.5, 0.75], ["P", "8g", 0.1649, 0.2437, 0.6318]], "relaxed_in": "r²SCAN", "starting_structure": "a calculated one from the Open Quantum Materials Database"}, "values": {"largest_r_pm_per_V": 4.51, "largest_n3r_pm_per_V": 120, "largest_n3r_over_the_permittivity_along_the_field_pm_per_V": 4.73, "of_the_largest_r": {"light_polarised": "at θ = 90° from z and φ = −37° from x", "field": "along c", "electrons_part_pm_per_V": 1.23, "ions_part_pm_per_V": 3.29, "clamped_permittivity_along_the_field": 25.8, "vibrations_that_give_most": [{"frequency_cm-1": 75, "part_pm_per_V": 2.74, "kinetic_energy": "70% on Ca and 20% on P"}, {"frequency_cm-1": 220, "part_pm_per_V": 0.94, "kinetic_energy": "68% on P and 32% on Si"}]}, "of_the_largest_n3r_over_the_permittivity": {"light_polarised": "at θ = 78° from z and φ = −37° from x", "field": "at θ = 35° from z and φ = −40° from x", "refractive_index": 2.98, "r_pm_per_V": 3.92, "electrons_part_pm_per_V": 1.28, "ions_part_pm_per_V": 2.63, "clamped_permittivity_along_the_field": 21.9, "vibrations_that_give_most": [{"frequency_cm-1": 75, "part_pm_per_V": 2.14, "kinetic_energy": "70% on Ca and 20% on P"}, {"frequency_cm-1": 220, "part_pm_per_V": 0.73, "kinetic_energy": "68% on P and 32% on Si"}]}, "r_pm_per_V": {"r63": -4.35, "r41": -1.64, "r13": 1.21, "r51": 0.38}, "electrons_parts_pm_per_V": {"r63": -1.2, "r41": -1.36, "r13": 0.27, "r51": 0.31}, "ions_parts_pm_per_V": {"r63": -3.15, "r41": -0.28, "r13": 0.94, "r51": 0.07}, "refractive_indices_for_light_polarised": {"across c": 2.989, "along c": 2.808}}, "ground_state": {"method": "r²SCAN", "program": "dft", "energy_above_hull_meV_per_atom": 32, "magnetic_order": "none"}, "notes_on_the_results": {"notes": ["The electrons' response keeps r²SCAN's own gap, which is about 1.7 eV on its k-mesh, though a mesh can miss the band edges. The cell is clamped, as above its acoustic resonances, so the part that a piezoelectric strain adds is left out.", "The product n³r is largest for about the same light and field as r."]}, "run_times": {"this_property": ["r²SCAN DFPT Raman tensors and χ⁽²⁾ with their ground state (8 atoms, 4×4×4 k-mesh, 6×6×6 k-mesh for the density and further k-points of its own for the field's response): 48 s on 16 vCPUs (AMD EPYC).", "r²SCAN DFPT Γ-point phonons, permittivity and Born charges with their ground state (8 atoms, 96 k-points, further k-points of its own for the field's response): 22 s on 16 vCPUs (AMD EPYC).", "Together these used 19 vCPU-minutes."]}}